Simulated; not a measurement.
{"formula": "Ca2Zn(PO4)2·2H2O", "space_group": "P-1", "property": "effective masses", "method": {"name": "r²SCAN without spin–orbit coupling or phonons, as the bare bands' conductivity masses, averaged over each edge's carriers at 300 K", "program": "The DFT code and BoltzTraP2 26.3.1", "known_error": "In our tests against HSE06 with spin–orbit coupling, r²SCAN's mean masses were 8% off for the electrons of 12 semiconductors and 13% off for the holes of nine, which were mostly too light."}, "notes": ["A carrier's mass is the harmonic mean over directions.", "The distance to the next band is the least at one k-point, among the states within 0.1 eV of the edge.", "Coordinates of k are in the reciprocal axes of the conventional cell.", "The remaining notes are on the crystal's structure and ground state.", "The gap in r²SCAN is typically 20 to 30% too narrow, by our tests."], "values": {"electron_mass_mₑ": 0.49, "electron_masses_by_direction_mₑ": {"at 12° from [111]": 0.46, "at 11° from [10−1]": 0.47, "at 18° from b": 0.53}, "electron_density_of_states_mass_mₑ": 0.48, "effective_density_of_conduction_states_at_300_K_per_cm3": 8.4e+18, "conduction_bottom_at": "Γ", "distance_to_the_next_conduction_band_eV": 1.47, "hole_mass_mₑ": 2.6, "hole_masses_by_direction_mₑ": {"at 17° from a": 1.6, "at 9° from b": 2.8, "at 13° from the normal to the ab plane": 5.5}, "hole_density_of_states_mass_mₑ": 2.7, "effective_density_of_valence_states_at_300_K_per_cm3": 1.1e+20, "valence_top_at": "zone-boundary point k = (0, 0.5, −0.5)", "distance_to_the_next_valence_band_eV": 0.27}, "structure": {"cell": {"a": 5.474, "b": 5.721, "c": 6.75, "alpha": 107.24, "beta": 97.39, "gamma": 108.86}, "sites": [["Ca", "2i", 0.3486, 0.699, 0.2369], ["Zn", "1a", 0, 0, 0], ["H", "2i", 0.0821, 0.1691, 0.6859], ["H", "2i", 0.1458, 0.1255, 0.3969], ["P", "2i", 0.333, 0.6625, 0.7546], ["O", "2i", 0.0707, 0.9501, 0.278], ["O", "2i", 0.1015, 0.657, 0.8674], ["O", "2i", 0.2802, 0.3741, 0.6133], ["O", "2i", 0.3645, 0.8403, 0.6233], ["O", "2i", 0.4107, 0.2565, 0.0678]], "relaxed_in": "r²SCAN", "starting_structure": "a calculated one from the Materials Project"}, "ground_state": {"method": "r²SCAN", "program": "dft", "energy_above_hull_meV_per_atom": 0, "magnetic_order": "none"}, "run_times": {"this_property": ["r²SCAN single point with band energies, 5 runs (19 atoms, 60 k-points): from 7 s (bands at 266 k-points) to 14 s (bands at 320 k-points) on 16 vCPUs (Intel Xeon), summing to 52 s.", "BoltzTraP2, band interpolation and Boltzmann transport (19 atoms, 4 bands, 669 irreducible k-points): 10 s on 4 vCPUs (AMD EPYC).", "Together these used 15 vCPU-minutes."]}}